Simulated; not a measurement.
{"formula": "Sr2Ag4ZnIn3", "space_group": "P-4m2", "property": "relaxed structure and formation energy", "method": {"name": "r²SCAN", "program": "dft", "known_error": "On alloys and other crystals with few anions or none in our tests, it missed measured formation enthalpies by 0.05 eV per atom and volumes by 1.5% on average. Its competing phases and elements may have used any of our builds. Put on one zero, their energies agreed within 0.13 meV per atom in nine of ten, but about one magnetic run in fifty ended in another state."}, "notes": ["The hull is built from a list of measured and predicted phases of these elements, in the same method. Most of those were relaxed by a learned potential and then loosely by DFT, which in a few left the potential's cell as it was.", "In our tests the cohesive energies of 22 transition metals missed by 0.4 eV per atom on average, and a compound carries its elements' errors in proportion.", "The states at the Fermi level are averaged over about 0.1 eV.", "A label such as Ag1 counts that element's sites, in the structure's order.", "The formation energy is relative to fcc Sr (ferromagnetic in r²SCAN, unlike the real metal; the moments lower that metal by about 8 meV per Sr atom), fcc Ag, hcp Zn and tetragonal In.", "Our list of phases has no other structure of this formula, so none was compared."], "structure": {"cell": {"a": 4.653, "c": 11.375}, "sites": [["Sr", "2g", 0, 0.5, 0.2528], ["Ag", "1a", 0, 0, 0], ["Ag", "1b", 0.5, 0.5, 0], ["Ag", "2g", 0, 0.5, 0.6262], ["Zn", "1c", 0.5, 0.5, 0.5], ["In", "1d", 0, 0, 0.5], ["In", "2g", 0, 0.5, 0.8668]], "relaxed_in": "r²SCAN", "before_relaxation": {"source": "a calculated one from the Alexandria database", "space_group": "P-4m2", "cell": {"a": 4.468, "c": 12.542}, "sites": [["Sr", "2g", 0, 0.5, 0.2561], ["Ag", "1a", 0, 0, 0], ["Ag", "1b", 0.5, 0.5, 0], ["Ag", "2g", 0, 0.5, 0.6368], ["Zn", "1c", 0.5, 0.5, 0.5], ["In", "1d", 0, 0, 0.5], ["In", "2g", 0, 0.5, 0.8604]]}}, "values": {"formation_energy_eV_per_atom": -0.283, "energy_above_hull_meV_per_atom": 68, "cohesive_energy_eV_per_atom": 2.66, "band_gap_eV": 0.0, "states_at_fermi_level_per_eV_per_atom": 0.56, "unenhanced_sommerfeld_coefficient_mJ_per_K2_per_mol_of_atoms": 1.31, "density_g_per_cm3": 6.85, "volume_Å3_per_atom": 24.63, "magnetic_order": "none", "dimensions_of_bonding": 3, "is_polar": false, "nearest_neighbours_Å": {"Ag–In": 2.73, "Ag–Zn": 2.73, "Sr–In": 3.56}, "neighbours": {"Sr": "6 In (4 at 3.56 and 2 at 3.65 Å), 8 Ag (4 at 3.57 and 4 at 3.70 Å) and 2 Zn at 3.65 Å", "Ag1 and Ag2": "4 In at 2.78 Å, 4 Ag at 3.29 Å and 4 Sr at 3.70 Å [distorted cuboctahedron]", "Ag3": "2 Zn at 2.73 Å, 3 In (2 at 2.73 and 1 at 2.74 Å) and 4 Sr at 3.57 Å", "Zn": "4 Ag at 2.73 Å, 4 In at 3.29 Å and 4 Sr at 3.65 Å [distorted cuboctahedron]", "In1": "4 Ag at 2.73 Å, 4 Zn at 3.29 Å and 4 Sr at 3.65 Å", "In2": "5 Ag (1 at 2.74 and 4 at 2.78 Å) and 4 Sr at 3.56 Å"}, "lowest_mixture_of_other_formulas": [{"formula": "SrIn2", "space_group": "P6_3/mmc", "share_of_atoms": 0.45, "formation_energy_eV_per_atom": -0.621, "structure_is_from": "the Materials Project"}, {"formula": "SrAg9Zn3", "space_group": "C2/m", "share_of_atoms": 0.433, "formation_energy_eV_per_atom": -0.123, "structure_is_from": "Alexandria"}, {"formula": "SrAg5", "space_group": "P6/mmm", "share_of_atoms": 0.1, "formation_energy_eV_per_atom": -0.181, "structure_is_from": "the Materials Project"}, {"formula": "Ag", "share_of_atoms": 0.017}], "energy_above_that_mixture_meV_per_atom": 68}, "notes_on_the_results": {"notes": ["DFT reaches this structure both by itself and after a learned potential has taken the relaxation's first steps. No distortion of lower symmetry was looked for, except any that an order of spins or orbitals brings, so the crystal may be unstable against one.", "No lower state came from starting with parallel spins."]}, "run_times": {"relaxation_and_ground_state": ["The learned potential PET-MAD, first guess at the structure, which DFT may not use (10 atoms): 14 s on 4 vCPUs (AMD EPYC).", "r²SCAN single point, 6 runs (10 atoms): from 12 s (128 k-points, light settings) to 25 s (128 k-points, spin-polarised, light settings) on 4 vCPUs, summing to 1.7 min.", "r²SCAN relaxation, 4 runs (10 atoms): from 12 s (144 k-points, 2 steps) to 60 s (144 k-points, 11 steps) on 4 vCPUs, summing to 1.9 min.", "r²SCAN single point with band energies (10 atoms, 196 k-points, bands at 101 k-points): 16 s on 16 vCPUs (AMD EPYC).", "Together these used 20 vCPU-minutes."]}}